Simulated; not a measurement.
{"formula": "C26H24N2O4", "space_group": "P-1", "property": "band gap under pressure", "method": {"name": "r²SCAN+rVV10, from cells of slightly less and more volume with the shape and atoms relaxed, at 0 K", "program": "dft", "known_error": "In our tests of r²SCAN on nine mostly stiff crystals without moments, the gap's dE/d ln V was on average 1.0 eV from the measured one and its dE/dP 7 meV per GPa, though a soft crystal's error per GPa can be many times that."}, "notes": ["Its molecules, chains or layers are only weakly bound to one another, so the modulus, and any slope per GPa, is rough.", "The remaining notes are on the crystal's structure and ground state.", "In a crystal of molecules, the gap in r²SCAN+rVV10 was typically 35 to 45% narrower than by G₀W₀ in our tests."], "structure": {"cell": {"a": 6.322, "b": 6.774, "c": 12.26, "alpha": 77.47, "beta": 81.33, "gamma": 80.06}, "sites": [["C", "2i", 0.0335, 0.0805, 0.3364], ["C", "2i", 0.0385, 0.2373, 0.3919], ["C", "2i", 0.1517, 0.6713, 0.5545], ["C", "2i", 0.1634, 0.9837, 0.667], ["C", "2i", 0.1708, 0.146, 0.7304], ["C", "2i", 0.1952, 0.5742, 0.8802], ["C", "2i", 0.1963, 0.7315, 0.9354], ["C", "2i", 0.347, 0.7375, 0.556], ["C", "2i", 0.3529, 0.8926, 0.6126], ["C", "2i", 0.3897, 0.972, 0.998], ["C", "2i", 0.3907, 0.8013, 0.9377], ["C", "2i", 0.4234, 0.2945, 0.117], ["C", "2i", 0.4373, 0.4532, 0.1693], ["H", "2i", 0.0482, 0.5153, 0.8758], ["H", "2i", 0.0477, 0.7999, 0.9777], ["H", "2i", 0.1476, 0.5496, 0.5106], ["H", "2i", 0.1804, 0.0055, 0.2958], ["H", "2i", 0.1911, 0.288, 0.3942], ["H", "2i", 0.2671, 0.2482, 0.119], ["H", "2i", 0.2868, 0.106, 0.9563], ["H", "2i", 0.2939, 0.534, 0.2099], ["H", "2i", 0.3069, 0.9294, 0.0832], ["H", "2i", 0.3606, 0.3192, 0.7651], ["H", "2i", 0.4939, 0.6703, 0.5116], ["H", "2i", 0.5037, 0.9455, 0.615], ["O", "2i", 0.013, 0.2157, 0.7894], ["O", "2i", 0.3624, 0.2044, 0.7183], ["N", "2i", 0.3754, 0.4823, 0.8291]], "relaxed_in": "r²SCAN+rVV10", "starting_structure": "a measured one from the Crystallography Open Database"}, "values": {"gap_slope_with_pressure_meV_per_GPa": -170, "gap_slope_with_log_volume_eV": 2.0, "least_direct_gap_slope_with_log_volume_eV": 2.0, "hydrostatic_bulk_modulus_GPa": 11.8}, "ground_state": {"method": "r²SCAN+rVV10", "program": "dft", "energy_above_hull_meV_per_atom": 166, "band_gap_eV": 3.84, "magnetic_order": "none"}, "notes_on_the_results": {"notes": ["With 2% less and more volume (steps of 0.02 in ln V), and the shape and atoms relaxed, the pressure changes by +0.26 and −0.22 GPa, which is a bulk modulus of 11.8 GPa. Each 1% of volume changes a by 0.36%, b by 0.17% and c by 0.41%, and the angles too.", "The r²SCAN+rVV10 gap changes by −41 meV when squeezed and by +39 meV when stretched, so dE/d ln V is 2.00 eV and dE/dP is −170.1 meV per GPa.", "The least direct gap changes by −41 meV when squeezed and by +39 meV when stretched, so its dE/d ln V is 2.00 eV and its dE/dP is −169.5 meV per GPa.", "The remaining notes are on the crystal's structure and ground state.", "Its volume ends 5% smaller than in the measured structure from which it began. The calculation leaves out thermal and zero-point expansion."]}, "run_times": {"this_property": ["r²SCAN+rVV10 relaxation in a fixed cell, 11 runs (56 atoms, 96 k-points): from 34 s (1 step) to 2.3 min (9 steps) on 16 vCPUs, summing to 14 min.", "r²SCAN+rVV10 single point with band energies, 3 runs (56 atoms, 24 k-points): from 11 s (bands at 61 k-points) to 24 s (bands at 37 k-points) on 16 vCPUs, summing to 57 s.", "Together these used 4.1 vCPU-hours."]}}